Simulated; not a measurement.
{"formula": "RuGa", "space_group": "Pm-3m", "property": "relaxed structure and ground state", "method": {"name": "MS2", "program": "VASP 6.6.1", "in_general": "The crystal is relaxed with density functional theory in VASP, a plane-wave PAW code, using MS2, a meta-GGA functional, with spin. DFT starts from a learned potential's guess (PET-MAD or PET-OMat) where that lies near the starting structure, and from the starting structure too where the guess goes far. A few collinear magnetic orders are tried wherever a moment survives, and the relaxation keeps the starting symmetry unless such an order lowers it. All this is at 0 K, for perfectly ordered crystals, without zero-point energy, spin–orbit coupling, a Hubbard U or long-range dispersion forces. VASP gives the energies, forces and stresses, and our own optimiser moves the atoms and the cell, with the stress corrected for the finite cutoff. In our tests, runs on one structure settled in states up to 0.17 eV per atom apart, and volumes were up to 8% too small."}, "structure": {"cell": {"a": 2.991}, "sites": [["Ru", "1a", 0, 0, 0], ["Ga", "1b", 0.5, 0.5, 0.5]], "relaxed_in": "MS2", "starting_structure": "a measured one from the Crystallography Open Database", "before_relaxation": {"space_group": "Pm-3m", "cell": {"a": 3.01}, "sites": [["Ru", "1a", 0, 0, 0], ["Ga", "1b", 0.5, 0.5, 0.5]]}}, "values": {"volume_Å3_per_atom": 13.38, "density_g_per_cm3": 10.6, "formation_energy_eV_per_atom": -0.353, "band_gap_eV": 0.0, "magnetic_order": "none"}, "measured": ["Measured at an unlisted temperature: a = 3.010 Å (Monatshefte für Chemie 94, 838, 1963; COD 1523920). The relaxed volume is 1.9% smaller."], "notes_on_the_results": {"notes": ["Relaxed RuGa: space group Pm-3m, 2 atoms in the primitive cell, 13.38 Å³ per atom, 10.60 g/cm³", "Neighbours: Ru has 8 Ga at 2.59 Å and 6 Ru at 2.99 Å. Ga has 8 Ru at 2.59 Å and 6 Ga at 2.99 Å.", "Formation energy: −0.353 eV per atom, from hcp Ru (space group P6_3/mmc) and α-Ga (space group Cmce).", "Magnetism: no moments.", "This is the lowest state found from five collinear starts. On the structure relaxed from parallel spins, rougher runs with fewer k-points give the states these energies in meV per Ru: parallel, −1.3; no moments, 0. With each relaxed and with the full k-points, none of them keeps its moments.", "Band gap (MS2): none, so it is a metal. The density of states at the Fermi level, averaged over about 0.1 eV, is 0.91 per eV per atom."]}, "run_times": {"this_calculation": ["VASP, MS2 single point, 7 runs (light settings): from 28 s (2 atoms, 256 k-points, spin-polarised) to 4.8 min (4 atoms, 1,024 k-points, spin-polarised) on 4 vCPUs, summing to 14 min.", "The learned potential PET-OMat, finite-difference Hessian to precondition DFT's relaxation, 4 runs (2 atoms): 7 to 9 s each on 4 vCPUs, summing to 31 s.", "VASP, MS2 relaxation, 2 runs (2 atoms, 3 steps): 2.4 min (13×13×13 k-mesh) and 2.9 min (4,394 k-points) on 4 vCPUs (AMD EPYC).", "VASP, MS2 relaxation, 2 runs (2 atoms, 4,394 k-points, spin-polarised, 3 steps): 3.0 to 3.3 min each on 16 vCPUs (AMD EPYC).", "VASP, MS2 single point with band energies (2 atoms, 1,458 k-points, bands at 146 k-points): 1.8 min on 4 vCPUs (AMD EPYC).", "Together these used 3.1 vCPU-hours."]}}